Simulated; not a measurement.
{"formula": "C18H9Cl2N3O3", "space_group": "P-1", "property": "effective masses", "method": {"name": "r²SCAN+rVV10 without spin–orbit coupling or phonons, as the bare bands' conductivity masses, averaged over each edge's carriers at 300 K", "program": "The DFT code and BoltzTraP2 26.3.1"}, "notes": ["A carrier's mass is the harmonic mean over directions.", "The distance to the next band is the least at one k-point, among the states within 0.1 eV of the edge.", "A density-of-states mass gives the effective density of states at 300 K, and can lie under the conductivity mass where a band isn't parabolic.", "Values are capped at 50 mₑ. A heavier mass is only rough, and the interpolation's noise can make it far too light.", "Coordinates of k are in the reciprocal axes of the conventional cell.", "The remaining notes are on the crystal's structure and ground state.", "In a crystal of molecules, the gap in r²SCAN+rVV10 was typically 35 to 45% narrower than by G₀W₀ in our tests."], "structure": {"cell": {"a": 7.239, "b": 8.989, "c": 12.629, "alpha": 72.92, "beta": 87.84, "gamma": 82.33}, "sites": [["C", "2i", 0.0423, 0.2325, 0.0648], ["C", "2i", 0.0515, 0.385, 0.8715], ["C", "2i", 0.0529, 0.6453, 0.6291], ["C", "2i", 0.1096, 0.6661, 0.152], ["C", "2i", 0.119, 0.8213, 0.9583], ["C", "2i", 0.1249, 0.3362, 0.9787], ["C", "2i", 0.1371, 0.7744, 0.5455], ["C", "2i", 0.1414, 0.7758, 0.4349], ["C", "2i", 0.1789, 0.49, 0.7978], ["C", "2i", 0.1926, 0.7703, 0.0648], ["C", "2i", 0.2035, 0.8939, 0.5762], ["C", "2i", 0.2146, 0.8949, 0.3549], ["C", "2i", 0.2628, 0.4261, 0.6993], ["C", "2i", 0.2755, 0.0144, 0.4967], ["C", "2i", 0.2752, 0.2555, 0.7239], ["C", "2i", 0.2812, 0.0132, 0.387], ["C", "2i", 0.3258, 0.501, 0.8814], ["C", "2i", 0.4453, 0.478, 0.6597], ["H", "2i", 0.0985, 0.3456, 0.3799], ["H", "2i", 0.0997, 0.1951, 0.1476], ["H", "2i", 0.0891, 0.6824, 0.4115], ["H", "2i", 0.1707, 0.6269, 0.2342], ["H", "2i", 0.1882, 0.9021, 0.893], ["H", "2i", 0.2004, 0.8939, 0.6619], ["H", "2i", 0.2209, 0.8965, 0.2688], ["H", "2i", 0.3279, 0.1079, 0.5198], ["H", "2i", 0.3632, 0.3964, 0.0499], ["O", "2i", 0.0995, 0.6412, 0.7383], ["O", "2i", 0.1229, 0.4925, 0.6183], ["O", "2i", 0.4539, 0.58, 0.8575], ["N", "2i", 0.2774, 0.122, 0.7418], ["N", "2i", 0.2832, 0.4084, 0.982], ["N", "2i", 0.4138, 0.4842, 0.3761], ["Cl", "2i", 0.3751, 0.1627, 0.289], ["Cl", "2i", 0.3922, 0.8425, 0.0902]], "relaxed_in": "r²SCAN+rVV10", "starting_structure": "a measured one from the Crystallography Open Database"}, "values": {"electron_mass_mₑ": 41, "electron_masses_by_direction_mₑ": {"at 6° from a": 17, "at 12° from [011]": "over 50", "at 16° from [01−1]": "over 50"}, "electron_density_of_states_mass_mₑ": 14, "effective_density_of_conduction_states_at_300_K_per_cm3": 1.3e+21, "conduction_bottom_at": "zone-boundary point k = (0, 0, 0.5)", "distance_to_the_next_conduction_band_eV": 0.0, "hole_mass_mₑ": 4.3, "hole_masses_by_direction_mₑ": {"along a": 2.0, "at 7° from b": 4.7, "normal to the ab plane": "over 50"}, "hole_density_of_states_mass_mₑ": 4.4, "effective_density_of_valence_states_at_300_K_per_cm3": 2.3e+20, "valence_top_at": "zone-boundary point k = (0.5, 0, −0.5)", "distance_to_the_next_valence_band_eV": 0.03}, "ground_state": {"method": "r²SCAN+rVV10", "program": "dft", "energy_above_hull_meV_per_atom": 383, "magnetic_order": "none"}, "notes_on_the_results": {"notes": ["Electrons, whose edge lies at the zone-boundary point k = (0, 0, 0.5): 17.2 mₑ at 6° from a, 110 at 12° from [011] and 160 at 16° from [01−1], with a harmonic mean of 40.7. Their density-of-states mass, with all bands and valleys, is 13.8 mₑ. At the edge's own wavevector, the next band lies 0.21 eV higher. Among the states within 0.1 eV of the edge, that vertical distance falls to zero.", "Holes, whose edge lies at the zone-boundary point k = (0.5, 0, −0.5): 2.05 mₑ along a, 4.69 at 7° from b and 440 normal to the ab plane, with a harmonic mean of 4.26. Their density-of-states mass, with all bands and valleys, is 4.44 mₑ. At the edge's own wavevector, the next band lies 0.13 eV lower. Among the states within 0.1 eV of the edge, that vertical distance falls to about 0.03 eV."], "on_the_method": {"known_error": "We have no test on crystals of molecules or on bands as narrow as its electrons' and holes', whose masses depend strongly on the functional, and whose real carriers often hop as small polarons."}}, "run_times": {"this_property": ["r²SCAN+rVV10 single point with band energies, 5 runs (70 atoms, 18 k-points): from 34 s (bands at 20 k-points) to 2.6 min (bands at 320 k-points) on 16 vCPUs (Intel Xeon), summing to 7.5 min.", "BoltzTraP2, band interpolation and Boltzmann transport (70 atoms, 7 bands, 281 irreducible k-points): 4 s on 4 vCPUs (AMD EPYC).", "Together these used 2.0 vCPU-hours."]}}